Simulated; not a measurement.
{"formula": "Y4Pt3Zn", "space_group": "Imm2", "property": "Bader charges", "method": {"name": "r²SCAN, with Bader's analysis of the density", "program": "our DFT code", "known_error": "In our tests on over 100 crystals, our DFT code's and VASP's mean charges of an element differed by 0.01 e in the median, and by about 0.3 e at most, in perchlorates, where our DFT code's match a calculation with all the electrons."}, "notes": ["Sites are numbered by element in the order of the structure's list, and are given only where an element's atoms differ by 0.05 e or more.", "A Bader charge is not an oxidation state: in a salt it's usually smaller, and in an alloy it also counts how the atoms share the space.", "Our own script averages the atoms' charges, and gives any maximum of the density on a bond between two like atoms of a non-metal or metalloid to those atoms.", "Electrons between the atoms, as in an electride, count as an atom's unless the density has a maximum there.", "The values leave out spin–orbit coupling."], "structure": {"cell": {"a": 3.975, "b": 4.185, "c": 21.749}, "sites": [["Y", "2a", 0, 0, 0], ["Y", "2a", 0, 0, 0.3933], ["Y", "2b", 0, 0.5, 0.1361], ["Y", "2b", 0, 0.5, 0.7468], ["Pt", "2a", 0, 0, 0.5262], ["Pt", "2a", 0, 0, 0.8618], ["Pt", "2b", 0, 0.5, 0.6153], ["Zn", "2b", 0, 0.5, 0.2834]], "relaxed_in": "r²SCAN", "starting_structure": "a calculated one, made by putting other elements into a structure from the Materials Project or the Crystallography Open Database and relaxing it with the learned potential PET-OMat"}, "values": {"mean_charges_e": {"Y": 1.69, "Pt": -1.9, "Zn": -1.04}, "charges_of_unlike_sites_e": {"Y1": 1.75, "Y2": 1.71, "Y3": 1.71, "Y4": 1.59, "Pt1": -1.8, "Pt2": -2.07, "Pt3": -1.84}, "mean_basin_volumes_Å3": {"Y": 16.1, "Pt": 30.5, "Zn": 24.9}}, "ground_state": {"method": "r²SCAN", "program": "our DFT code", "energy_above_hull_meV_per_atom": 27, "magnetic_order": "none"}, "notes_on_the_results": {"notes": ["The remaining notes are on the crystal's structure and ground state.", "Another structure of this formula, one from Alexandria in space group Pmm2, lies 27 meV per atom below the crystal."]}, "run_times": {"this_property": ["Our DFT code, r²SCAN single point with Bader charges (8 atoms, 560 k-points): 47 s on 4 vCPUs (AMD EPYC)."]}}